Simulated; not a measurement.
{"film": "amorphous In–Ga–Sn oxide (In:Ga:Sn = 4:1:1)", "defect": "one added H", "series": "Added H atoms in amorphous In–Ga–Sn oxide (In:Ga:Sn = 4:1:1), from site to site", "method": "Plane-wave PAW DFT in our DFT code, at the one k-point (¼, ¼, ¼) and at the film's own fixed lattice. r²SCAN found the structures, with the middle of a smooth cutoff at 330 eV in the searches and then at 540 eV. HSE06, DD-PBE0 and HISS are single points at those structures, at 510 eV. DD-PBE0 has 1/ε∞ = 0.254 of exact exchange, by the film's calculated ε∞, and HISS is a double range-separated hybrid. An even number of electrons was relaxed without spin, and then tested for a lower magnetic state in r²SCAN, but in the hybrids only at saddles with a narrow gap. \"HSE06, relaxed\" is no single point, but has each structure converged again in HSE06. At each charge DFT relaxed starting structures about the site, and for a full shell that stayed there a learned potential proposed more. The lowest form at the site was taken, which needn't be the lowest in the cell. Where hops were searched, it then settled, step by step, into any lower minimum that it reaches with its electrons kept, either over less than 0.2 eV or, if that minimum is no hop away, by a way no higher than its lowest hop. Values are for the settled form unless they say otherwise. H was searched throughout one sphere, of radius 3.5 Å about an O, so its forms lie at different places. At +1 it's a hydroxyl. At −1 it was searched as H⁻ on metal, and separately as a hydroxyl beside two electrons that metals trap within 4.2 Å of the H, and a level takes the lower of those in each method unless it says otherwise. That second search mostly began by drawing two metals together as the O between them made way, or by making room for a lone pair on any Sn, Sb or Ge. It had no learned potential, hops or settling, so how fast its form arises is unknown, and charge 0 wasn't started from it. A formation energy has the Fermi level at the conduction edge, counts O from ½O₂ and H from ½H₂ at rest, and has Kumagai and Oba's correction for a charge's images. A level (q/q′) is the Fermi level at which those charges tie. Levels are counted from the same method's conduction edge in the perfect cell, with its atoms at rest, so a negative one is in the gap and a positive one in the band. That edge is at Γ, from a 2×2×2 mesh. Electrons that spread over more than a quarter of the atoms are the band's, and give no value. Atoms' shares and charges, lengths and harmonic wavenumbers are r²SCAN's. A free energy adds the ideal gas and three modes for each atom that comes or goes, and no other change in the film's vibrations or edges. To see whether the glass itself had relaxed, each full shell's form was undone, with any missing O put back in the best of up to 25 holes. A form one hop away wasn't, and may include such a gain. It's the end of one of the lowest few hops, and others may end lower. A metal counts as bonded to O and to H within 2.65 and 2.45 Å for In, 2.35 and 2.2 Å for Ga and 2.6 and 2.35 Å for Sn. A bond to O is broken or made if it passes that by 0.15 Å on both sides. Coordinates are in Å from the O, the vacant site, the H or the middle of two H.", "film's_making": "The film is modelled by 6 cubic and periodic cells of 155 atoms, with no surface and no hydrogen of their own. They're fully oxidised (In at +3, Ga at +3, Sn at +4), so no cation dopes them, and they have no carriers. A learned potential cooled each from a melt, at 30 K/ps from 1,900 to 700 K, at no pressure. Its cations began mixed at random, and cells so small can't show whether they would separate. r²SCAN relaxed the cells to zero pressure, though a cube keeps a shear stress, mostly of 1 to 2 GPa, and aged them: it put a vacancy (neutral, and +2) or a proton at each O, or a hydride beside each metal atom, relaxed, undid that and relaxed again, and kept forms that were over 0.04 eV lower with no O–O or metal–metal bond. A wider search can still find lower ones. A sputtered or ALD film isn't made so, and its structure may differ.", "known_errors": "A random sample of defects was repeated, across some tens of amorphous oxides of In or Sn with various other cations. At the same structures, 34 r²SCAN levels differed in VASP by 0.03 eV, and 70 formation energies by 0.05 (root mean squares; 2 and 4% of the gap). From each method's conduction edge, 136 levels lay on average 0.53 eV higher in r²SCAN than in the RPA with G₀W₀'s edge, and 0.38 higher in HSE06 (20 and 14% of G₀W₀'s gap). DD-PBE0's and HISS's differed from the RPA's by 2 and 4% of it (root mean squares), though their gaps are 19 and 23% wider. None of those was a one-electron level, or that of a hydroxyl's own search. At 16 sites in ten oxides with other cations than In, Ga and Zn, about 50% more starts were added to r²SCAN's search for a hydroxyl at −1. Fourteen kept their energy within 0.05 eV. One came out 0.09 eV higher, and one 0.74 lower, which lowers its level by about a third of r²SCAN's gap. The following tests are of the same methods in amorphous In–Ga–Zn oxides. At 34 sites r²SCAN's search was repeated with twice the effort and another seed. Of their 60 forms, 49 kept their energy within 0.05 eV. Seven came out lower, by up to 0.4 eV (about 30% of r²SCAN's gap), and four higher, by up to 0.75. Forms in five compositions were relaxed again in cells eight times as large, in r²SCAN at the lower cutoff and with no new search. Some bare vacancies then gave their electrons to the band, and fell by 0.4 to 1.5 eV (30% of r²SCAN's gap or more), so the small cell can hold forms that a film wouldn't. They were all three neutral ones whose filled level lay within 0.3 eV of the conduction edge, three of 13 from there to 0.7, and seven of nine at +1 within 0.6, but none of 13 deeper forms. With electrons kept at the defect, 39 levels moved by 0.05 eV (root mean square; 4% of that gap), and 81 formation energies by 0.06, but 20 others, in which more than five atoms move over 0.5 Å, by 0.18 (15%). Those tests were made before the hydroxyl was searched at −1. With about twice the starts its energy stayed within 0.05 eV at 17 of 24 sites, fell at six, by up to 0.3 eV (about 25% of r²SCAN's gap), and rose at one, by 0.4. A site then also starts from the whole cell's other minima, which lowered about one in eight, by a median of 0.3 eV and up to 1.2. Others may be missed by as much. In cells eight times as large, 20 forms with two electrons trapped beside one H were relaxed again too. Five of the nine whose filled level lay over r²SCAN's conduction edge or within 0.3 eV of it gave them to the band, but none of 11 deeper ones. With their electrons kept, their levels moved by 0.05 eV (root mean square; 3% of r²SCAN's gap). With the hydroxyl, 13 r²SCAN levels differed in VASP by 0.02 eV (2% of the gap), and 11 lay on average 0.57 eV over the RPA's, HSE06's 0.36 over, DD-PBE0's 0.04 under and HISS's 0.06 over (19, 12, 1 and 2% of G₀W₀'s gap). The correction for images puts its whole charge at the H, which by a model of two point charges lowers its level by about 0.02 eV.", "lab_check": "Nothing that this method gives for defects in this film has been checked against measurements. Against six measured amorphous oxides with Sn or Mg, HSE06's gaps were on average 31% too narrow, and HISS's and DD-PBE0's 12 and 15% off (root mean squares). What follows is of the same method in oxides of In, Ga and Zn alone. We found no measured thermodynamic level or formation energy of this defect in an amorphous film, so those and their trends with composition are unchecked. r²SCAN and HSE06 make H a shallow donor in crystalline ZnO, In₂O₃ and β-Ga₂O₃, as H or muonium is observed to be, while DD-PBE0 and HISS put its (+1/−1) level 0.3 eV under β-Ga₂O₃'s conduction edge. In dense amorphous InGaZnO₄ each method makes the lowest H⁺ stabler than the lowest H⁻ up to the conduction edge, in all eight cells, and in HSE06 no neutral atom was stable at any of 58 sites, as measured carriers and muons imply. A hydroxyl beside two trapped electrons, which was searched after that check, is stabler than the cell's lowest H⁺ at the edge in one of them in DD-PBE0 and HISS, and in none in r²SCAN or HSE06. With no bar set, H⁻'s filled level there (at the 50 or so sites where it stood out from the valence band) was on average 27% shallower in HSE06 than a measured state that grows with H but may be OH's, and 3 to 6% deeper in HISS and DD-PBE0. Five of hydrogen's harmonic wavenumbers in crystalline ZnO and In₂O₃ were 5.3% from measured ones in r²SCAN (root mean square, with the stretches' anharmonicity taken out), which just misses our bar of 5%. HSE06's gap of amorphous InGaZnO₄ is 21% under measured ones, and DD-PBE0's and HISS's are 8 to 9% over.", "cell": {"atoms": "In40 Ga10 Sn10 O95", "side_Å": 12.66, "film's_density_g/cm³": 6.61}, "site": "cell 5, site 152, an O that was chosen at random, apart from its cell's others", "cell's_gap_eV": {"r²SCAN": 1.15, "HSE06": 2.18, "DD-PBE0": 2.91, "HISS": 3.16, "HSE06, relaxed": 2.27}, "calculated_static_permittivity_in_the_correction": 15.8, "charges": [{"charge": "+1", "starting_structures": "59, of which 8 went to another place or bonding", "hydrogen_is": "a hydroxyl", "hydrogen": [{"nearest_O_Å": 0.998, "next_O_Å": 1.65, "between_those_O_Å": 2.59, "nearest_O's_metals": "In at 2.15 Å (5 O), Ga at 2.17 Å (5 O), In at 2.23 Å (6 O)", "Bader_charge_e": 0.62}], "from_the_chosen_site_Å": 2.88, "film's_change": {"furthest_move": "O by 1.45 Å", "move_over_0.5_Å": "4 O and 1 In", "bonds_broken": "4 In–O and 1 Ga–O", "bonds_made": "4 In–O"}, "atoms_within_3.5_Å_xyz": "H 0.00 0.00 0.00; O 0.54 0.27 -0.79; O -1.11 0.25 1.20; O -1.17 2.33 -0.16; In -2.53 0.60 -0.29; Ga -0.20 2.07 -1.75; In 0.02 2.20 1.65; In 0.38 -0.89 -2.59; O -2.17 -1.13 -1.38; In 2.63 0.98 -0.46; O 2.72 -0.91 0.72; O 0.24 -2.66 -1.34; O 2.07 1.52 1.57; O 0.63 -1.83 2.35; In 1.43 -2.65 0.52; Sn -1.16 -0.75 2.94; O 1.62 2.21 -1.98; O -0.62 1.00 -3.17; In -1.86 -2.87 -0.22", "H's_wavenumbers_cm⁻¹": [3032, 1103, 997], "formation_energy_eV": {"r²SCAN": -1.29, "HSE06": -1.23, "DD-PBE0": -0.92, "HISS": -0.97, "HSE06, relaxed": -1.2}, "of_which_the_images'_correction_in_r²SCAN_eV": 0.08, "to_add_for_a_free_energy_eV": {"for its H, against 0.05 bar of H₂": {"100 °C": 0.44}}}, {"charge": "0", "searched_without": "any start from the hydroxyl beside trapped electrons, which with one electron may be a form too, and the lowest", "starting_structures": "2, of which 2 gave electrons to the conduction band", "no_form": "r²SCAN found none here, and the hybrids weren't tried."}, {"charge": "−1", "searched_as": "H⁻ on metal", "starting_structures": "45, of which 9 went to another place or bonding and 12 gave electrons to the conduction band", "hydrogen_is": "H on metal", "hydrogen": [{"nearest_O_Å": 2.486, "its_metals": "Sn at 1.81 Å (5 O)", "Bader_charge_e": -0.44}], "from_the_chosen_site_Å": 1.79, "film's_change": {"furthest_move": "O by 0.83 Å", "move_over_0.5_Å": "1 O and 1 In", "bonds_broken": "2 In–O and 1 Sn–O", "bonds_made": "1 In–O"}, "atoms_within_3.5_Å_xyz": "H 0.00 0.00 0.00; Sn -0.95 0.13 1.53; O -1.70 -1.65 0.75; O 0.62 1.43 2.00; O 1.19 0.80 -2.12; O 1.62 -1.57 1.26; O -2.26 1.27 0.33; In -2.09 1.11 -1.70; In 1.91 -2.05 -0.82; In 0.66 2.88 0.35; In 2.63 0.36 1.52; O -0.58 2.70 -1.39; In -1.31 -2.37 -1.53; O -1.67 -0.63 -2.68; O -0.46 -1.13 3.11; O 3.29 -0.40 -0.53; O 2.69 2.09 0.30; O 0.05 -3.43 -0.25; O 0.77 -2.15 -2.62", "H's_wavenumbers_cm⁻¹": [1508, 813, 732], "highest_filled_Kohn–Sham_level_with_over_8%_on_H,_where_near_or_over_the_valence_edge_eV": {"r²SCAN": -0.89, "HSE06": -1.7, "DD-PBE0": -2.41, "HISS": -2.51, "HSE06, relaxed": -1.78}, "formation_energy_eV": {"r²SCAN": 1.64, "HSE06": 1.48, "DD-PBE0": 1.15, "HISS": 1.03, "HSE06, relaxed": 1.45}, "of_which_the_images'_correction_in_r²SCAN_eV": 0.07, "to_add_for_a_free_energy_eV": {"for its H, against 0.05 bar of H₂": {"100 °C": 0.3}}}, {"charge": "−1", "searched_as": "a hydroxyl beside two trapped electrons", "starting_structures": "108, of which 73 gave electrons to the conduction band, 10 went to another place or bonding and 1 trapped their charge elsewhere in the film", "hydrogen_is": "a hydroxyl", "hydrogen": [{"nearest_O_Å": 1.009, "next_O_Å": 1.64, "between_those_O_Å": 2.64, "nearest_O's_metals": "Sn at 2.23 Å (5 O), In at 2.27 Å (6 O), In at 2.59 Å (7 O)", "Bader_charge_e": 0.61}], "trapped_electrons": {"of_the_highest_filled_level": "Sn with 5 O has 18% (and gains 0.70 e), Sn with 5 O has 12% (and gains 0.43 e)", "closest_of_those_metals": "Sn–Sn at 2.97 Å, against 3.56 in the perfect film"}, "from_the_chosen_site_Å": 2.37, "film's_change": {"furthest_move": "O by 2.00 Å", "move_over_0.5_Å": "2 O and 1 In", "bonds_broken": "2 In–O and 2 Sn–O", "bonds_made": "1 In–O"}, "atoms_within_3.5_Å_xyz": "H 0.00 0.00 0.00; O -0.51 -0.66 0.58; O 0.89 0.79 -1.13; In 1.64 -2.07 0.21; In -2.35 1.10 -0.77; O -1.88 -0.54 -1.90; In -1.43 -2.28 -0.72; O 0.61 -2.18 -1.71; O -0.83 2.71 -0.44; Sn -1.41 -0.06 2.52; O -2.42 1.29 1.27; O 0.24 1.21 2.77; In 0.83 -0.34 -2.91; O 2.99 -0.40 0.43; In 0.41 2.84 1.30; Ga 0.22 2.46 -1.99; O 1.48 -1.66 2.32; In 2.93 1.48 -0.76; In 2.37 0.31 2.49; O 2.43 2.08 1.29; O -0.26 -3.40 0.76", "H's_wavenumbers_cm⁻¹": [2852, 1119, 1045], "trapped_electrons'_Kohn–Sham_level_eV": {"r²SCAN": -0.49, "HSE06": -1.07, "DD-PBE0": -1.75, "HISS": -1.66, "HSE06, relaxed": -1.12}, "formation_energy_eV": {"r²SCAN": 0.79, "HSE06": 0.66, "DD-PBE0": 0.35, "HISS": 0.44, "HSE06, relaxed": 0.64}, "of_which_the_images'_correction_in_r²SCAN_eV": 0.04, "relaxed_at_+1,_in_r²SCAN_at_the_lower_cutoff": {"over_the_form_given_at_+1_eV": 0.53, "film's_furthest_atom_from_its_first_place_Å": 2.15}}], "level_(+1/−1)_from_the_conduction_edge_eV": {"r²SCAN": 1.04, "HSE06": 0.95, "DD-PBE0": 0.63, "HISS": 0.7, "HSE06, relaxed": 0.92}, "that_level_with_each_form_at_−1_eV": {"searched as H⁻ on metal": {"r²SCAN": 1.47, "HSE06": 1.35, "DD-PBE0": 1.03, "HISS": 1.0, "HSE06, relaxed": 1.32}, "searched as a hydroxyl beside two trapped electrons": {"r²SCAN": 1.04, "HSE06": 0.95, "DD-PBE0": 0.63, "HISS": 0.7, "HSE06, relaxed": 0.92}}, "stable_charge_at_the_conduction_edge,_before_any_hop": {"r²SCAN": "+1", "HSE06": "+1", "DD-PBE0": "+1", "HISS": "+1", "HSE06, relaxed": "+1"}, "those_methods_agree_on_it": true, "notes": ["At charge +1, the film doesn't go back once the defect is undone, but in r²SCAN stays 0.13 eV over where it began.", "In the first form at −1, the film doesn't go back once the defect is undone, but in r²SCAN stays 0.10 eV over where it began.", "In the second form at −1, the film doesn't go back once the defect is undone, but in r²SCAN stays 0.10 eV over where it began."], "note_on_the_runs": "A run of rough relaxations has up to four, with the time of all and the steps of the longest.", "run_times": ["rough r²SCAN relaxations of a search, in our DFT code, 63 runs (155 to 156 atoms): 56 to 2,524 s each on 4 vCPUs (AMD EPYC, Intel Xeon).", "relaxations with a learned potential, and not DFT, 2 runs (156 atoms): 6 s each on one shared H100.", "r²SCAN relaxation and single point, in our DFT code, 7 runs (155 to 156 atoms): 133 to 311 s each on 8 vCPUs (AMD EPYC, Intel Xeon).", "single points in HSE06, DD-PBE0, HISS, with the search for lower states, in our DFT code, 4 runs (155 to 156 atoms): 38 to 67 s each on one H100.", "HSE06 relaxation and single point, in our DFT code, 4 runs (155 to 156 atoms): 23 to 36 s each on one H100.", "r²SCAN force constants by finite differences, in our DFT code, 3 runs (156 atoms): 196 to 360 s each on 8 vCPUs (AMD EPYC).", "the molecule H₂ in each method, in our DFT code (2 atoms): 42 s on one H200.", "single points in r²SCAN, HSE06, DD-PBE0, HISS, with the search for lower states, in our DFT code (155 atoms): 115 s on one H100.", "single points in HSE06, with the search for lower states, in our DFT code (155 atoms): 51 s on one H100."]}